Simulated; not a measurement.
{"formula": "NaBa4B3N6", "space_group": "Im-3m", "property": "infrared spectrum", "method": {"name": "r²SCAN, from the harmonic vibrations at Γ and the Born charges", "program": "dft", "known_error": "In our tests of r²SCAN on 200 measured infrared and Raman lines of 41 crystals, half of the frequencies were within 1.6% and nine in ten within 7%, soft ones worst, but no intensity was compared with a measurement."}, "notes": ["Only a few kinds of bond are examined in naming a mode's motion, so it may also stretch others.", "The lines are at their harmonic, transverse frequencies. Stability away from Γ wasn't calculated. Intensities are areas, averaged over directions and for a mole of the formula as it's written. A relative one has the largest as 100, and is null where symmetry forbids the line. Only the main shares of the kinetic energy are given.", "The remaining notes are on the crystal's structure and ground state.", "The gap in r²SCAN is typically 20 to 30% too narrow, by our tests."], "structure": {"cell": {"a": 7.913}, "sites": [["Na", "2a", 0, 0, 0], ["Ba", "8c", 0.25, 0.25, 0.25], ["B", "6b", 0, 0.5, 0.5], ["N", "12e", 0.3297, 0, 0]], "relaxed_in": "r²SCAN", "starting_structure": "a measured one from the Crystallography Open Database"}, "values": {"infrared_active_lines": 6, "strongest_line_cm-1": 1655, "its_intensity_km_per_mol": 6246, "total_intensity_km_per_mol": 11284, "highest_polar_longitudinal_frequency_cm-1": 1687, "lines": [{"frequency_cm-1": 47, "symmetry": "Eu", "relative_intensity": null, "raman_active": false, "kinetic_energy": "Ba 100%"}, {"frequency_cm-1": 71, "symmetry": "A2u", "relative_intensity": null, "raman_active": false, "kinetic_energy": "Ba 100%"}, {"frequency_cm-1": 95, "symmetry": "T2u", "relative_intensity": null, "raman_active": false, "kinetic_energy": "Ba 92%"}, {"frequency_cm-1": 96, "symmetry": "T1u", "relative_intensity": 0, "raman_active": false, "kinetic_energy": "Ba 79%, Na 20%"}, {"frequency_cm-1": 149, "symmetry": "T1u", "relative_intensity": 48, "raman_active": false, "kinetic_energy": "N 63%, B 23%", "motion": "shifts BN₂ groups"}, {"frequency_cm-1": 177, "symmetry": "T1u", "relative_intensity": 7, "raman_active": false, "kinetic_energy": "N 36%, Na 31%, Ba 20%"}, {"frequency_cm-1": 190, "symmetry": "T2u", "relative_intensity": null, "raman_active": false, "kinetic_energy": "N 69%, B 23%", "motion": "shifts BN₂ groups"}, {"frequency_cm-1": 204, "symmetry": "T1u", "relative_intensity": 21, "raman_active": false, "kinetic_energy": "Na 46%, N 35%"}, {"frequency_cm-1": 229, "symmetry": "T1g", "relative_intensity": null, "raman_active": false, "kinetic_energy": "N 100%", "motion": "turns BN₂ groups"}, {"frequency_cm-1": 318, "symmetry": "T2g", "relative_intensity": null, "raman_active": true, "kinetic_energy": "N 100%", "motion": "turns BN₂ groups"}, {"frequency_cm-1": 600, "symmetry": "T1u", "relative_intensity": 5, "raman_active": false, "kinetic_energy": "B 75%, N 25%", "motion": "bends BN₂ groups"}, {"frequency_cm-1": 604, "symmetry": "T2u", "relative_intensity": null, "raman_active": false, "kinetic_energy": "B 73%, N 26%", "motion": "bends BN₂ groups"}, {"frequency_cm-1": 1033, "symmetry": "Eg", "relative_intensity": null, "raman_active": true, "kinetic_energy": "N 100%", "motion": "stretches B–N symmetrically"}, {"frequency_cm-1": 1039, "symmetry": "A1g", "relative_intensity": null, "raman_active": true, "kinetic_energy": "N 100%", "motion": "stretches B–N symmetrically"}, {"frequency_cm-1": 1655, "symmetry": "T1u", "relative_intensity": 100, "raman_active": false, "kinetic_energy": "B 73%, N 27%", "motion": "stretches B–N antisymmetrically"}]}, "ground_state": {"method": "r²SCAN", "program": "dft", "energy_above_hull_meV_per_atom": 0, "magnetic_order": "none"}, "notes_on_the_results": {"notes": ["By symmetry, the optical modes are A1g + Eg + T2g, seen in Raman spectra alone; 6T1u, seen in infrared spectra alone; and A2u + Eu + T1g + 3T2u, seen in neither.", "The Born charges, as means over directions and each element's atoms, are 1.27 for Na, 2.70 for Ba, 0.72 for B and −2.37 for N. A line's dipole needn't follow from the mean Born charges, since their principal values run from −0.56 to 3.27 for B and from −3.14 to −1.98 for N. A flat surface's strongest phonon polariton, at which the permittivity is −1, lies at 1681 cm⁻¹."]}, "run_times": {"this_property": ["r²SCAN DFPT Γ-point phonons, permittivity and Born charges with their ground state (14 atoms, 4×4×4 k-mesh, further k-points of its own for the field's response): 14 s on 16 vCPUs (AMD EPYC)."]}}